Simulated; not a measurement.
{"formula": "HfPdPt6", "space_group": "P4/mmm", "property": "relaxed structure and formation energy", "method": {"name": "r²SCAN", "program": "our DFT code", "known_error": "On alloys and other crystals with few anions or none in our tests, it missed measured formation enthalpies by 0.05 eV per atom and volumes by 1.5% on average. Its competing phases and elements may have used any of our builds. Put on one zero, their energies agreed within 0.13 meV per atom in nine of ten, but about one magnetic run in fifty ended in another state."}, "notes": ["A learned potential took the relaxation's first steps, and DFT finished it. No distortion of lower symmetry was looked for, except any that an order of spins or orbitals brings, so the crystal may be unstable against one.", "The values with spin–orbit coupling rest on a further run, with no atom moved. All the others leave it out. In our tests on six compounds, our DFT code and VASP differed by 0.01 eV per atom on average in the coupling's effect on the formation energy.", "The hull is built from a list of measured and predicted phases of these elements, in the same method. Most of those were relaxed by a learned potential and then loosely by DFT, which in a few left the potential's cell as it was.", "In our tests the cohesive energies of 22 transition metals missed by 0.4 eV per atom on average, and a compound carries its elements' errors in proportion.", "The states at the Fermi level are averaged over about 0.1 eV.", "A label such as Pt1 counts that element's sites, in the structure's order.", "The formation energy is relative to hcp Hf, fcc Pd (ferromagnetic in r²SCAN, unlike the real metal; the moments lower that metal by about 10 meV per Pd atom) and fcc Pt.", "Our list of phases has no other structure of this formula, so none was compared."], "structure": {"cell": {"a": 5.609, "c": 3.976}, "sites": [["Hf", "1a", 0, 0, 0], ["Pd", "1c", 0.5, 0.5, 0], ["Pt", "2f", 0, 0.5, 0], ["Pt", "4k", 0.2502, 0.2502, 0.5]], "relaxed_in": "r²SCAN", "before_relaxation": {"source": "a calculated one from the Alexandria database", "space_group": "P4/mmm", "cell": {"a": 5.67, "c": 3.971}, "sites": [["Hf", "1a", 0, 0, 0], ["Pd", "1c", 0.5, 0.5, 0], ["Pt", "2f", 0, 0.5, 0], ["Pt", "4k", 0.2498, 0.2498, 0.5]]}}, "values": {"formation_energy_eV_per_atom": -0.613, "energy_above_hull_meV_per_atom": 0, "cohesive_energy_eV_per_atom": 6.18, "band_gap_eV": 0.0, "states_at_fermi_level_per_eV_per_atom": 0.85, "unenhanced_sommerfeld_coefficient_mJ_per_K2_per_mol_of_atoms": 2.01, "density_g_per_cm3": 19.32, "volume_Å3_per_atom": 15.63, "magnetic_order": "none", "formation_energy_with_spin_orbit_eV_per_atom": -0.595, "band_gap_with_spin_orbit_eV": 0.0, "states_at_fermi_level_with_spin_orbit_per_eV_per_atom": 0.86, "dimensions_of_bonding": 3, "is_polar": false, "nearest_neighbours_Å": {"Hf–Pt": 2.8, "Pd–Pt": 2.8, "Pt–Pt": 2.8}, "neighbours": {"Hf": "12 Pt (4 at 2.80 and 8 at 2.81 Å) [cuboctahedron]", "Pd": "12 Pt (4 at 2.80 and 8 at 2.81 Å) [cuboctahedron]", "Pt1": "2 Hf at 2.80 Å, 2 Pd at 2.80 Å and 8 Pt at 2.81 Å [cuboctahedron]", "Pt2": "8 Pt (2 at 2.80 and 6 at 2.81 Å), 2 Pd at 2.81 Å and 2 Hf at 2.81 Å [cuboctahedron]"}, "shortest_distances_of_other_pairs_Å": {"Hf–Pd": 3.97, "Hf–Hf": 3.98, "Pd–Pd": 3.98}, "lowest_mixture_of_other_formulas": [{"formula": "HfPt8", "space_group": "I4/mmm", "share_of_atoms": 0.675, "formation_energy_eV_per_atom": -0.561, "structure_is_by_analogy": true}, {"formula": "HfPd4Pt3", "space_group": "Immm", "share_of_atoms": 0.25, "formation_energy_eV_per_atom": -0.582, "structure_is_by_analogy": true}, {"formula": "HfPt3", "space_group": "P6_3/mmc", "share_of_atoms": 0.075, "formation_energy_eV_per_atom": -1.15, "structure_is_from": "the Materials Project"}], "energy_above_that_mixture_meV_per_atom": -2}, "notes_on_the_results": {"notes": ["The relaxed crystal is itself among the listed phases, one from Alexandria.", "No lower state came from starting with parallel or opposed spins."]}, "run_times": {"relaxation_and_ground_state": ["The learned potential PET-MAD, first guess at the structure, which DFT may not use (8 atoms): 12 s on 4 vCPUs (AMD EPYC).", "Our DFT code, r²SCAN single point, 9 runs (8 atoms): from 7 s (250 k-points, light settings) to 22 s (250 k-points, spin-polarised, light settings) on 4 vCPUs (AMD EPYC), summing to 2.1 min.", "Our DFT code, r²SCAN single point, 2 runs (16 atoms, 5×5×5 k-mesh, spin-polarised, light settings): 14 to 17 s each on 16 vCPUs (AMD EPYC).", "Our DFT code, r²SCAN relaxation (8 atoms, 300 k-points, 4 steps): 14 s on 4 vCPUs (AMD EPYC).", "Our DFT code, r²SCAN single point with band energies (8 atoms, 350 k-points, bands at 183 k-points): 21 s on 4 vCPUs (AMD EPYC).", "Our DFT code, r²SCAN single point with density of states (8 atoms, 200 k-points, 1,600-point k-mesh for the density of states): 9 s on 4 vCPUs (AMD EPYC).", "Our DFT code, r²SCAN+SOC single point with density of states (8 atoms, 200 k-points, 1,600-point k-mesh for the density of states): 25 s on 16 vCPUs (AMD EPYC).", "Together these used 27 vCPU-minutes."]}}